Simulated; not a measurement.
{"property": "hyperfine couplings of a paramagnetic defect, as ESR and ENDOR would see them", "host": "zircon, ZrSiO₄", "formula": "ZrSiO4", "defect": "P on a site of Si next to a vacancy of Zr", "symbol": "P_Si–v_Zr", "charge": 0, "spin_S": "1/2", "method": "Every coupling is calculated by DFT, and not measured, in the plane-wave PAW program VASP 6.6.1 (a patched build), with the tensors as in Szász, Hornos, Marsman and Gali (Phys. Rev. B 88, 075202). Each is under its method's name: the screened hybrid HSE06; DD-PBE0, an unscreened hybrid with a share of 1/ε∞ = 0.257 of exact exchange (with ε∞ from r²SCAN in our DFT code); the meta-GGA r²SCAN; or the GGA PBEsol. With less exact exchange a trapped carrier tends to spread further. The cell has 180 sites, on r²SCAN's lattice from our DFT code, with the Γ point alone, a cutoff of 400 eV and the PAW files O, P_GW, Si_GW and Zr_sv_GW. The starting structure and the spin came from an earlier search over sites, shapes and spins, in r²SCAN and HSE06 in our DFT code. HSE06 relaxed it at that spin, aiming at forces under 0.05 eV/Å. Each method was then made self-consistent at that one structure and spin, from HSE06's orbitals. The contact term includes VASP's perturbative term for the core's polarisation at O, which VASP finds with a GGA's potential in every method. It leaves out the frozen core's polarisation at P, Si and Zr. The calculation is scalar-relativistic, with no spin–orbit coupling, and so has no g shift and no orbital term. It has no vibrations either. Nuclear spins, moments and abundances are from EasySpin's table, after Stone (IAEA INDC(NDS)-0658 and 0650).", "lab_check": "For nuclei other than transition-metal guests' own, the method passed its check against 73 measured couplings of 45 centres: HSE06's median error in a coupling's size was 7%, with 65 within 30%. DD-PBE0's was 7%, r²SCAN's 10% and PBEsol's 19%. HSE06's median error in 16 measured quadrupole couplings' sizes was 8%, and 58 of 71 centres had the point group of their source's model. Signs weren't checked, and many of the measured values were read from abstracts or from others' tables. Another 8 measured centres have no finished calculation.", "known_error": "In tests in HSE06 on a few centres, the largest coupling of the atom with the most spin changed by up to 7% in a cell twice as large (5 centres, in SiC, AlN, Si₃N₄ and HfO₂), by up to 3% with a higher cutoff and finer grids (9 centres), and by under 1% when relaxed further (10). In the first two of those tests, weaker couplings changed by up to 11% and 6%. All of those were at the Γ point. For five more centres in smaller cells of InGaZnO₄, In₂O₃ and ZnO, three of them at a mean-value point, the higher cutoff and finer grids changed none by over 4%. In narrower gaps the spin reaches further, and the errors are larger: for Se⁺ in Si, in PBEsol, 512 sites on a mesh changed the nearest Si's coupling by about 20%, and a weaker one by over a factor of two. Each PAW file was tested on a few small radicals or free ions, against all-electron X2C in PySCF in the same functional, with the coupling's operator by our own code. Each isotope below has VASP's error in a for the worst test with s-like spin, and for the worst with pure p or d spin, whose a comes from polarisation alone, where there was such a test. Those errors are percentages of the all-electron HSE06 value, and a positive one lies on the side away from zero. With p or d spin, much of r²SCAN's and PBEsol's difference from HSE06 in a is this error in the core's treatment, so b and the atoms' spins compare the functionals more fairly. The field gradients weren't tested in that way. Quadrupole couplings of B, Zn, Ga, Ge and In may be somewhat off. Searching 61 defects again, with three times the random moves, found a lower state at 7 of their 183 stable charges (4%).", "definitions": "Couplings are for H = S·A·I, with the state's whole spin S, and include the sign of the isotope's magnetic moment. The isotropic part a is the contact term. The axial part b is half of the dipolar principal value of largest size, so an axial tensor has a + 2b along its axis and a − b across it. At g = 2, 28.0 MHz splits a line by 1 mT. Vzz is the electric field gradient's principal value of largest size, and η is |Vxx − Vyy|/|Vzz|. In the methods other than HSE06, b and Vzz are from the principal values whose axes lie nearest to HSE06's. An atom's spin is the net spin, in electrons, of all the space that is nearer to it than to any other atom, so a vacancy's is shared among its neighbours. The parts by angular momentum are those within its PAW sphere, which misses much of a diffuse orbital and can take in some of a neighbour's. Places are in Å from the defect's middle. They and the axes are in the Cartesian frame of the primitive cell below. A small v is a vacancy.", "notes": ["In the search this charge was never the lowest, at any Fermi level in the gap, so it would be seen only out of equilibrium, as after light or irradiation.", "A small a of Zr is rough, and wasn't used in finding the point group. The couplings were calculated with VASP's fine grid doubled. "], "structure_in_HSE06": {"in_words": "One P lies on a 4-fold site of Si, with 4 O at 1.50 to 1.57 Å. An 8-fold site of Zr is empty, 3.00 Å from the P. Of the host's other atoms, these have drawn together: O–O from 2.85 to 1.45 Å.", "atoms_as_element_x_y_z_spin": ["P 0.01 -0.01 -1.50 0.00", "O 0.03 1.24 -0.68 0.01", "O 0.00 -1.27 -0.64 0.00", "O -1.17 -0.02 -2.54 0.00", "O 1.19 -0.04 -2.54 0.00", "O -0.39 -1.54 2.51 0.00", "O 2.11 -0.05 1.02 0.89", "O 0.00 2.20 1.85 0.01", "O -1.03 -0.59 3.41 0.00", "O -2.24 0.02 1.17 0.00", "O 1.48 0.05 3.66 0.00"]}, "spin_on_all_atoms_by_element": {"HSE06": {"O": 1.01, "P": 0.0, "Si": -0.01, "Zr": -0.01}, "DD-PBE0": {"O": 1.01, "P": 0.0, "Si": 0.0, "Zr": -0.01}, "r²SCAN": {"O": 1.02, "P": 0.0, "Si": -0.01, "Zr": -0.01}, "PBEsol": {"O": 1.02, "P": 0.0, "Si": -0.01, "Zr": -0.01}}, "isotopes": {"³¹P": {"I": "1/2", "γ/2π_MHz/T": 17.251, "natural_abundance_percent": 100.0, "tests_on_radicals": {"with s-like spin": {"all_electron_a_in_HSE06_MHz": 1159, "VASP's_error_percent": {"HSE06": 2, "r²SCAN": -4, "PBEsol": 3}}, "with pure p spin": {"all_electron_a_in_HSE06_MHz": 131, "VASP's_error_percent": {"HSE06": 14, "r²SCAN": -21, "PBEsol": 31}}, "VASP's_error_in_b_in_HSE06_percent": -1}}, "¹⁷O": {"I": "5/2", "γ/2π_MHz/T": -5.774, "Q_barn": -0.0256, "natural_abundance_percent": 0.038, "tests_on_radicals": {"with s-like spin": {"all_electron_a_in_HSE06_MHz": -275, "VASP's_error_percent": {"HSE06": 3, "r²SCAN": 15, "PBEsol": 6}}, "with pure p spin": {"all_electron_a_in_HSE06_MHz": -58.8, "VASP's_error_percent": {"HSE06": 5, "r²SCAN": 69, "PBEsol": 19}}, "VASP's_error_in_b_in_HSE06_percent": 2}}, "²⁹Si": {"I": "1/2", "γ/2π_MHz/T": -8.465, "natural_abundance_percent": 4.6832, "tests_on_radicals": {"with s-like spin": {"all_electron_a_in_HSE06_MHz": -416, "VASP's_error_percent": {"HSE06": 1, "r²SCAN": -5, "PBEsol": 2}}, "with pure p spin": {"all_electron_a_in_HSE06_MHz": -145, "VASP's_error_percent": {"HSE06": 3, "r²SCAN": -15, "PBEsol": 8}}, "VASP's_error_in_b_in_HSE06_percent": -1}}, "⁹¹Zr": {"I": "5/2", "γ/2π_MHz/T": -3.975, "Q_barn": -0.176, "natural_abundance_percent": 11.22, "tests_on_radicals": {"with pure d spin": {"all_electron_a_in_HSE06_MHz": 241, "VASP's_error_percent": {"HSE06": 16, "r²SCAN": 58}}, "with s-like spin": {"all_electron_a_in_HSE06_MHz": -255, "VASP's_error_percent": {"HSE06": -12, "r²SCAN": -9, "PBEsol": -10}}, "VASP's_error_in_b_in_HSE06_percent": 0}}}, "about_the_shells": "No symmetry was imposed on the runs. The approximate point group has those of the crystal's operations that keep the nearby atoms within 0.07 Å (0.2 Å in a flexible network, if its bonds match), and the main spins and their couplings within 15%, in HSE06 or on a mesh if one was run. Spins and tensors are averaged over it, since the supercell and its k-point often have less symmetry than the defect. Where they split like nuclei by more than that, the group found is too low. A shell is the nuclei of one element that lie about as far from the defect's middle and whose principal values match within about 5% of the largest, by symmetry or by chance. Its values are their mean, and its place, neighbours and axis are those of one of them. Only the defect's own atoms, those with the most spin and the most strongly coupled are given, and none that lies nearly as close to the defect's image in the next cell. The values are for one frozen structure, whose spin can be gathered on fewer atoms than ESR finds. A real centre that hops or tunnels between like distortions shows their average, and one on another of the host's sites may differ.", "approximate_point_group": "C1", "shells": [{"nucleus": "³¹P", "count": 1, "role": "the defect's own", "place_Å": "0.01 -0.01 -1.50", "from_the_nearest_atom_with_the_most_spin_Å": 3.28, "neighbours": "4 O at 1.50 to 1.57 Å", "spin_on_each_atom": {"HSE06": 0.0, "DD-PBE0": 0.0, "r²SCAN": 0.0, "PBEsol": -0.001}, "isotropic_a_MHz": {"HSE06": -0.84, "DD-PBE0": -0.8, "r²SCAN": -1.88, "PBEsol": -2.94}, "axial_b_MHz": {"HSE06": 0.73, "DD-PBE0": 0.74, "r²SCAN": 0.67, "PBEsol": 0.56}, "principal_values_in_HSE06_MHz": [-1.66, -1.49, 0.63], "axis_of_b_in_HSE06": "0.64 0.00 0.77"}, {"nucleus": "¹⁷O", "count": 1, "role": "the one with the most spin in HSE06", "place_Å": "2.11 -0.05 1.02", "neighbours": "1 Si at 1.70 Å and 1 Zr at 2.38 Å", "spin_on_each_atom": {"HSE06": 0.893, "DD-PBE0": 0.897, "r²SCAN": 0.824, "PBEsol": 0.646}, "spin_in_its_sphere_in_HSE06": {"s": 0.011, "p": 0.703}, "isotropic_a_MHz": {"HSE06": -40.3, "DD-PBE0": -40.9, "r²SCAN": -89.6, "PBEsol": -18.1}, "core's_part_of_a_in_HSE06_MHz": 110, "axial_b_MHz": {"HSE06": -131, "DD-PBE0": -132, "r²SCAN": -123, "PBEsol": -93.9}, "principal_values_in_HSE06_MHz": [-303, 92.7, 89.4], "axis_of_b_in_HSE06": "-0.18 0.98 -0.08", "quadrupole_coupling_eQVzz/h_MHz": {"HSE06": -14.9, "DD-PBE0": -15.0, "r²SCAN": -13.7, "PBEsol": -9.82}, "η_in_HSE06": 0.36}, {"nucleus": "²⁹Si", "count": 1, "place_Å": "3.42 0.01 -0.05", "from_the_nearest_atom_with_the_most_spin_Å": 1.7, "neighbours": "4 O at 1.60 to 1.70 Å", "spin_on_each_atom": {"HSE06": -0.004, "DD-PBE0": -0.004, "r²SCAN": -0.009, "PBEsol": -0.005}, "spin_in_its_sphere_in_HSE06": {"s": -0.004, "p": -0.009, "d": 0.003}, "isotropic_a_MHz": {"HSE06": 32.9, "DD-PBE0": 32.8, "r²SCAN": 34.2, "PBEsol": 29.0}, "axial_b_MHz": {"HSE06": -1.02, "DD-PBE0": -1.02, "r²SCAN": -0.89, "PBEsol": -0.7}, "principal_values_in_HSE06_MHz": [34.4, 33.6, 30.9], "axis_of_b_in_HSE06": "-0.58 -0.14 0.80"}, {"nucleus": "¹⁷O", "count": 1, "place_Å": "3.27 -2.03 2.54", "from_the_nearest_atom_with_the_most_spin_Å": 2.76, "neighbours": "1 Si at 1.63 Å and 2 Zr at 2.13 to 2.33 Å", "spin_on_each_atom": {"HSE06": 0.029, "DD-PBE0": 0.028, "r²SCAN": 0.04, "PBEsol": 0.051}, "spin_in_its_sphere_in_HSE06": {"s": 0.001, "p": 0.027}, "isotropic_a_MHz": {"HSE06": -6.24, "DD-PBE0": -6.22, "r²SCAN": -8.09, "PBEsol": -4.19}, "core's_part_of_a_in_HSE06_MHz": 4.36, "axial_b_MHz": {"HSE06": -5.57, "DD-PBE0": -5.44, "r²SCAN": -7.33, "PBEsol": -8.41}, "principal_values_in_HSE06_MHz": [-17.4, -0.74, -0.6], "axis_of_b_in_HSE06": "-0.57 0.62 -0.55", "quadrupole_coupling_eQVzz/h_MHz": {"HSE06": 2.81, "DD-PBE0": 2.79, "r²SCAN": 2.57, "PBEsol": 2.46}, "η_in_HSE06": 0.92}, {"nucleus": "¹⁷O", "count": 1, "place_Å": "3.33 1.23 -1.09", "from_the_nearest_atom_with_the_most_spin_Å": 2.75, "neighbours": "1 Si at 1.61 Å and 2 Zr at 2.15 to 2.28 Å", "spin_on_each_atom": {"HSE06": 0.021, "DD-PBE0": 0.02, "r²SCAN": 0.03, "PBEsol": 0.04}, "spin_in_its_sphere_in_HSE06": {"p": 0.019}, "isotropic_a_MHz": {"HSE06": -1.35, "DD-PBE0": -1.34, "r²SCAN": -2.7, "PBEsol": -0.72}, "core's_part_of_a_in_HSE06_MHz": 3.17, "axial_b_MHz": {"HSE06": -4.11, "DD-PBE0": -4.0, "r²SCAN": -5.6, "PBEsol": -6.75}, "principal_values_in_HSE06_MHz": [-9.56, 2.84, 2.68], "axis_of_b_in_HSE06": "0.73 0.08 -0.68", "quadrupole_coupling_eQVzz/h_MHz": {"HSE06": -2.77, "DD-PBE0": -2.78, "r²SCAN": -2.46, "PBEsol": -2.12}, "η_in_HSE06": 0.84}, {"nucleus": "⁹¹Zr", "count": 1, "place_Å": "3.36 0.03 3.05", "from_the_nearest_atom_with_the_most_spin_Å": 2.38, "neighbours": "8 O at 1.97 to 2.38 Å", "spin_on_each_atom": {"HSE06": -0.009, "DD-PBE0": -0.009, "r²SCAN": -0.01, "PBEsol": -0.009}, "spin_in_its_sphere_in_HSE06": {"s": -0.002, "p": -0.001, "d": -0.006}, "isotropic_a_MHz": {"HSE06": 7.43, "DD-PBE0": 7.34, "r²SCAN": 7.14, "PBEsol": 7.43}, "axial_b_MHz": {"HSE06": 0.32, "DD-PBE0": 0.32, "r²SCAN": 0.41, "PBEsol": 0.43}, "principal_values_in_HSE06_MHz": [8.06, 7.27, 6.95], "axis_of_b_in_HSE06": "0.65 0.29 0.70", "quadrupole_coupling_eQVzz/h_MHz": {"HSE06": -49.1, "DD-PBE0": -49.4, "r²SCAN": -47.5, "PBEsol": -43.7}, "η_in_HSE06": 0.73}, {"nucleus": "²⁹Si", "count": 1, "place_Å": "3.27 -3.27 1.48", "from_the_nearest_atom_with_the_most_spin_Å": 3.46, "neighbours": "4 O at 1.63 Å", "spin_on_each_atom": {"HSE06": 0.0, "DD-PBE0": 0.0, "r²SCAN": 0.0, "PBEsol": 0.0}, "isotropic_a_MHz": {"HSE06": 1.08, "DD-PBE0": 1.04, "r²SCAN": 1.58, "PBEsol": 1.68}, "axial_b_MHz": {"HSE06": -0.38, "DD-PBE0": -0.39, "r²SCAN": -0.37, "PBEsol": -0.29}, "principal_values_in_HSE06_MHz": [1.5, 1.43, 0.31], "axis_of_b_in_HSE06": "-0.36 0.92 -0.12"}, {"nucleus": "⁹¹Zr", "count": 1, "place_Å": "3.34 0.01 -3.02", "from_the_nearest_atom_with_the_most_spin_Å": 4.22, "neighbours": "8 O at 2.12 to 2.28 Å", "spin_on_each_atom": {"HSE06": 0.0, "DD-PBE0": 0.0, "r²SCAN": 0.0, "PBEsol": 0.0}, "isotropic_a_MHz": {"HSE06": 0.82, "DD-PBE0": 0.76, "r²SCAN": 0.69, "PBEsol": 1.0}, "axial_b_MHz": {"HSE06": -0.15, "DD-PBE0": -0.14, "r²SCAN": -0.18, "PBEsol": -0.2}, "principal_values_in_HSE06_MHz": [1.1, 0.83, 0.53], "quadrupole_coupling_eQVzz/h_MHz": {"HSE06": 13.3, "DD-PBE0": 13.4, "r²SCAN": 13.4, "PBEsol": 13.5}, "η_in_HSE06": 0.87}], "agreement_between_methods": {"about": "Each is against HSE06. The overlap is 1 − Σ|s − s′|/Σ(|s| + |s′|) over all atoms, and is 1 where their spins are the same. The counts and the mean are over the shells above that have a principal value of 5 MHz or more in HSE06, and the mean is of the changes' sizes, in the principal value whose axis lies nearest to that of HSE06's largest. DD-PBE0 has nearly HSE06's share of exact exchange in this host, so their agreement is little test.", "DD-PBE0": {"overlap_of_the_atoms'_spins": 1.0, "shells_with_the_same_sign_of_a": "5 of 5", "same_strongest_shell": true, "mean_change_in_the_largest_principal_value_percent": 1}, "r²SCAN": {"overlap_of_the_atoms'_spins": 0.92, "shells_with_the_same_sign_of_a": "5 of 5", "same_strongest_shell": true, "mean_change_in_the_largest_principal_value_percent": 18}, "PBEsol": {"overlap_of_the_atoms'_spins": 0.75, "shells_with_the_same_sign_of_a": "5 of 5", "same_strongest_shell": true, "mean_change_in_the_largest_principal_value_percent": 23}}, "host_crystal": {"space_group": "I4_1/amd", "primitive_cell_Å": ["3.3114 3.3114 2.9940", "-3.3114 -3.3114 2.9940", "3.3114 -3.3114 -2.9940"], "supercell_matrix": [[-3, -2, -2], [2, 0, -1], [0, -1, 2]], "nearest_image_Å": 13.8}, "run_times": ["a rough start in PBEsol or PBEsol+U, an HSE06 relaxation, and the couplings in HSE06 and then in the three other methods, in VASP (179 atoms): 26,796 s on 16 vCPUs (AMD EPYC)."]}